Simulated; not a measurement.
{"formula": "BiInO3", "space_group": "Pna2_1", "property": "point defect", "of": {"defect": "In vacancy"}, "method": {"name": "HSE06 supercell at one k-point, with the atoms held where r²SCAN left them after a search in PBEsol, and corrected for its size", "program": "VASP 6.6.1, with our DFT code for the band gap and the permittivities, and pydefect 0.10.1 for the correction", "known_error": "This sort of defect wasn't checked systematically, but donors' levels deeper than 0.1 eV were 0.3 eV from measured ones on average, and anion vacancies' 0.5 eV."}, "notes": ["Charges from +3 to −3 were calculated, in a supercell of 80 atoms whose images lie 11.2 Å apart. There, at one mean-value k-point, away from Γ, VASP relaxed 52 defect structures with PBEsol, and then, with r²SCAN, the best at each charge that the defect held. A relaxation stops, often at its first step in the second functional, once it is predicted to gain under 4 meV more in the first or 8 meV in the second, and that gain is counted. One that runs out of steps may have up to 50 meV left. The size correction (after Kumagai and Oba) uses a static permittivity of 18 to 79 by axis.", "At a charge of −1 or above, the vacancy's holes can bond the anions around it in many ways. So further starting structures brought those anions together, or moved one towards the empty site. The most promising new structures, if any, were also relaxed in r²SCAN, and count where it finds them clearly lower. A still lower one isn't ruled out.", "Only the nearest neighbours are listed, so longer bonds may be left out.", "In such a compound of Bi, HSE06's gap may be too wide as well as too narrow, and the levels' depths err with it.", "The remaining notes are on the crystal's structure and ground state.", "With spin–orbit coupling a gap in r²SCAN is usually too narrow, so it needn't be nearer the real one than the gap without."], "caution": "Some of these results are doubtful; see the notes after them.", "structure": {"cell": {"a": 5.965, "b": 5.624, "c": 8.436}, "sites": [["Bi", "4a", 0.062, 0.0049, 0], ["In", "4a", 0.0023, 0.5023, 0.2208], ["O", "4a", 0.0457, 0.611, 0.4619], ["O", "4a", 0.1671, 0.163, 0.2254], ["O", "4a", 0.2045, 0.197, 0.6427]], "relaxed_in": "r²SCAN", "starting_structure": "a calculated one from the Materials Project"}, "values": {"host_band_gap_eV": 4.18, "stable_charges": null, "transition_levels": [{"charges": "+3/-1", "above_valence_band_eV": null, "below_conduction_band_eV": null}, {"charges": "-1/-3", "above_valence_band_eV": null, "below_conduction_band_eV": null}]}, "ground_state": {"method": "r²SCAN", "program": "our DFT code", "energy_above_hull_meV_per_atom": 29, "magnetic_order": "none"}, "notes_on_the_results": {"notes": ["VASP then ran HSE06 on six of the defect's structures and on the perfect cell, with the atoms held. Those are the states that were stable in r²SCAN or might become so, and the hybrid hasn't tested any other charge. The valence-band top is the perfect cell's highest level, moved by r²SCAN's step from its k-point to the true top, and the gap of 4.2 eV is HSE06's by our DFT code. These values leave out spin–orbit coupling, which narrows the ground state's gap by 0.41 eV.", "The study in r²SCAN has these doubts. At a charge of +1, but for the move of the valence-band top to HSE06's, holes are bound hardly more deeply than in the perfect crystal, if at all, and may lie on the host. So that charge isn't counted. The charge 0 misses being stable by 0.56 eV. But its hole is taken to move with the valence-band top from r²SCAN to HSE06, which adds 0.54 eV, while those at +1 aren't, in much the same structure. So it may be stable, and its energy and levels aren't settled. With the Fermi level at the valence-band top, Bi on In's site and a distant vacancy of Bi together cost 1.0 eV less, so there this vacancy may turn into such a pair. Whether a charge more positive than −2 is stable isn't known, since that turns on an energy that this method can't give. The hybrid ran only on its structures, so a level beside a charge of +1 isn't settled here either.", "As the Fermi level rises through the gap, the defect's charge seems to go from +3 to −1, then −3. (+3/−1) isn't settled, and came out 0.67 eV above the valence-band top and 3.51 eV below the conduction-band bottom. It takes more than one electron at once (negative U), and there the charge +2 lies 0.36 eV higher, +1 lies 0.18 eV higher and 0 lies 0.22 eV higher. (−1/−3) isn't settled: at a charge of −2, the search for a trapped hole found only one that has at most a quarter of its orbital on any one atom, and whose depth this method can't give. Such a carrier can still be a small polaron that one atom shares with its neighbours. By r²SCAN or r²SCAN+rVV10, with the self-interaction taken out, most that we examined had over two thirds of their orbital on seven atoms. Whatever that state's energy, the charges −1 and −3 cross 1.20 eV above the valence-band top and 2.97 eV below the conduction-band bottom. The charge of −1 may not be stable at all, since the state at a charge of −2 may lie lower.", "Counting from the valence-band top, the study from r²SCAN's energies, in the same gap, has (+3/+1) at 0.53 eV; (+1/−1) at 0.76 eV; (−1/−3) unsettled at 1.26 eV. Not all of that study's levels are settled.", "At a charge of −3, its 6 nearest O (at first 2.14 to 2.29 Å away) move by up to 0.2 Å outwards. At a charge of −1, its 6 nearest O (at first 2.14 to 2.29 Å away) move by up to 0.5 Å outwards and 0.1 Å inwards. At a charge of +3, one O atom nearby moves 2.0 Å, into the empty site, and then has 2 O at 1.42 to 1.50 Å.", "At a charge of +2, HSE06 leaves a force of 2.0 eV/Å, net of any in the perfect cell, on an atom of a localised state that misses being stable by 0.36 eV, so that state might gain up to some tenths of an eV by relaxing.", "The remaining notes are on the crystal's structure and ground state.", "Without spin–orbit coupling, a wide gap in r²SCAN of an oxide of Bi is typically within about 10% of the measured edge of absorption."]}, "run_times": {"this_property": ["Our DFT code, r²SCAN single point (20 atoms, 36 k-points): 16 s on 4 vCPUs (AMD EPYC).", "Our DFT code, HSE06 single point with band energies (20 atoms, 24 k-points, bands at 7 k-points): 2.0 min on 16 vCPUs (AMD EPYC).", "Our DFT code, r²SCAN single point with band energies (20 atoms, 64 k-points, bands at 4 k-points): 19 s on 4 vCPUs (AMD EPYC).", "Our DFT code, r²SCAN DFPT Γ-point phonons, permittivity and Born charges with their ground state (20 atoms, 36 k-points, further k-points of its own for the field's response): 62 s on 16 vCPUs (AMD EPYC).", "pydefect, finite-size charge corrections, 73 runs: 2 to 4 s each on 4 vCPUs (AMD EPYC), summing to 2.9 min.", "Its runs, timed or not, include those on the perfect crystal, and the semilocal search for the defect's structures."]}}